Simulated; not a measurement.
{"formula": "LaSiBO5", "space_group": "P3_121", "property": "electric field gradients and quadrupole couplings", "method": {"name": "r²SCAN", "program": "dft", "known_error": "In our tests on 74 crystals, 83 quadrupole couplings of various elements lay typically 10% from the measured ones, and within 25% four times in five, though small ones can be far off."}, "notes": ["The gradients are for atoms at rest. Vzz is the tensor's principal value of largest size. A coupling is the size of eQVzz/h, for the isotope's tabulated quadrupole moment Q (Stone, IAEA, INDC(NDS)-0833, 2021). A site's number counts its element's sites in the structure's order.", "The remaining notes are on the crystal's structure and ground state.", "The gap in r²SCAN is typically 20 to 30% too narrow, by our tests."], "caution": "Some of these results are doubtful; see the notes after them.", "structure": {"cell": {"a": 6.839, "c": 6.797}, "sites": [["La", "3a", 0.3981, 0, "1/3"], ["Si", "3b", 0.4165, 0, "5/6"], ["B", "3a", 0.8917, 0, "1/3"], ["O", "3b", 0.9607, 0, "5/6"], ["O", "6c", 0.1371, 0.6042, 0.3308], ["O", "6c", 0.1526, 0.3434, 0.0289]], "relaxed_in": "r²SCAN", "starting_structure": "a measured one from the Crystallography Open Database"}, "values": {"sites": {"La": {"Vzz_1e21_V_per_m2": -21.5, "asymmetry": 0.01, "isotope": "139La", "quadrupole_coupling_size_MHz": 107, "highest_NQR_line_MHz": 23.0}, "Si": {"Vzz_1e21_V_per_m2": 3.94, "asymmetry": 0.96}, "B": {"Vzz_1e21_V_per_m2": 0.52, "asymmetry": 0.68, "Vzz_axis": "at right angles to c", "isotope": "11B", "quadrupole_coupling_size_MHz": 0.51, "highest_NQR_line_MHz": 0.274}, "O1": {"Vzz_1e21_V_per_m2": 8.94, "asymmetry": 0.55, "isotope": "17O", "quadrupole_coupling_size_MHz": 5.53, "highest_NQR_line_MHz": 1.58}, "O2": {"Vzz_1e21_V_per_m2": 4.13, "asymmetry": 0.16, "isotope": "17O", "quadrupole_coupling_size_MHz": 2.56, "highest_NQR_line_MHz": 0.764}, "O3": {"Vzz_1e21_V_per_m2": 7.49, "asymmetry": 0.52, "isotope": "17O", "quadrupole_coupling_size_MHz": 4.64, "highest_NQR_line_MHz": 1.33}}}, "ground_state": {"method": "r²SCAN", "program": "dft", "energy_above_hull_meV_per_atom": 0, "magnetic_order": "none"}, "notes_on_the_results": {"notes": ["By Löwdin's projections, B's p orbital along the axis of Vzz holds 0.57 electrons, and the two across it 0.60 each on average. These counts move charge from anions to cations, so they compare only between sites with like neighbours, and to about 0.03 electron. So small an imbalance says little about the gradient.", "Where the asymmetry is near 1, Vzz's sign and axis say little.", "The remaining notes are on the crystal's structure and ground state.", "The crystal's relaxation began in space group P3_1 with 24 atoms in the primitive cell, and ended within 0.03 Å of the higher symmetry of space group P3_121."]}, "run_times": {"this_property": ["r²SCAN single point with electric field gradients (24 atoms, 150 k-points): 8 s on 16 vCPUs (AMD EPYC).", "r²SCAN single point (24 atoms, 150 k-points): 19 s on 16 vCPUs (AMD EPYC).", "Together these used 7.2 vCPU-minutes."]}}